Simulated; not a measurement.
{"formula": "YAgS2", "space_group": "P3m1", "property": "Seebeck coefficient against doping and temperature", "of": {"carriers": "holes"}, "method": {"name": "Boltzmann equation at a constant relaxation time, on r²SCAN's bands with spin–orbit coupling", "program": "The DFT code and BoltzTraP2 26.3.1", "known_error": "In our only tests with gaps over 1 eV in r²SCAN, on three oxides and TiCoSb, whose gaps reach 2.2 eV, it fell short of all 14 measured coefficients, typically by a third."}, "notes": ["BoltzTraP2 interpolated the bands from 506 k-points that symmetry leaves distinct, and misses further points near the edges by about 1 meV.", "Each mass is that of one parabolic band with as many holes and the same conductivity or Seebeck coefficient.", "The values without an axis are for grains of all orientations side by side.", "While one sign of carrier conducts, the coefficient depends on how the relaxation time changes with energy, and not on its length. The second set of values has scattering in proportion to the density of states, which in doped crystals missed measurements by more, nearly always falling short, and sometimes had the wrong sign.", "Doping only moves the Fermi level in the static crystal's bands, which is crude at 10²¹ per cm³. Phonon drag and polarons are left out, and whether the crystal can be so doped or so heated isn't calculated.", "The remaining notes are on the crystal's structure and ground state.", "r²SCAN puts Cu's and Ag's filled d levels too high, so such a compound's gap is typically 0.6 to 1.1 eV too narrow, and can close."], "caution": "Some of these results are doubtful; see the notes after them.", "structure": {"cell": {"a": 4.033, "c": 6.634}, "sites": [["Ag", "1a", 0, 0, 0], ["Y", "1b", "1/3", "2/3", 0.4217], ["S", "1a", 0, 0, 0.6283], ["S", "1c", "2/3", "1/3", 0.1869]], "relaxed_in": "r²SCAN", "starting_structure": "a calculated one from the Open Quantum Materials Database"}, "values": {"net_doping_per_cm3": [1e+18, 1e+19, 1e+20, 1e+21], "seebeck_coefficient_microvolt_per_K": {"300 K": [648, 450, 254, 81], "600 K": [723, 525, 328, 142], "900 K": [770, 572, 374, 184]}, "seebeck_coefficient_with_scattering_by_density_of_states_microvolt_per_K": {"300 K": [616, 419, 229, 70], "600 K": [699, 500, 304, 118], "900 K": [739, 541, 343, 150]}, "seebeck_coefficient_by_axis_microvolt_per_K": {"a": {"300 K": [652, 454, 259, 93], "600 K": [737, 538, 341, 156], "900 K": [787, 589, 391, 200]}, "c": {"300 K": [645, 447, 250, 72], "600 K": [713, 515, 317, 129], "900 K": [756, 558, 360, 169]}}, "conductivity_over_relaxation_time_1e18_per_ohm_m_s": {"300 K": [0.024, 0.24, 2.4, 22], "600 K": [0.023, 0.23, 2.2, 22], "900 K": [0.022, 0.22, 2.2, 22]}, "conductivity_over_relaxation_time_by_axis_1e18_per_ohm_m_s": {"a": {"300 K": [0.014, 0.14, 1.4, 14], "600 K": [0.015, 0.15, 1.5, 15], "900 K": [0.015, 0.15, 1.5, 16]}, "c": {"300 K": [0.043, 0.43, 4.2, 37], "600 K": [0.039, 0.39, 3.8, 35], "900 K": [0.035, 0.35, 3.5, 33]}}, "fermi_level_below_the_valence_band_top_eV": {"300 K": [-0.13, -0.07, -0.01, 0.1], "600 K": [-0.32, -0.2, -0.07, 0.09], "900 K": [-0.52, -0.34, -0.16, 0.06]}, "conductivity_mass_in_electron_masses": {"300 K": [1.2, 1.2, 1.2, 1.3], "600 K": [1.2, 1.2, 1.3, 1.3], "900 K": [1.3, 1.3, 1.3, 1.3]}, "seebeck_mass_in_electron_masses": {"300 K": [3.3, 3.3, 3.2, 2.8], "600 K": [3.0, 3.0, 2.9, 2.8], "900 K": [2.8, 2.9, 2.8, 2.8]}, "highest_power_factor_over_relaxation_time_1e10_W_per_m_K2_s": {"300 K": 19, "600 K": 44, "900 K": 73}, "doping_at_that_power_factor_per_cm3": {"300 K": 3e+20, "600 K": 9e+20, "900 K": 1e+21}, "seebeck_coefficient_at_that_power_factor_microvolt_per_K": {"300 K": 160, "600 K": 150, "900 K": 184}, "gap_of_these_bands_eV": 2.49}, "ground_state": {"method": "r²SCAN", "program": "dft", "energy_above_hull_meV_per_atom": 8, "magnetic_order": "none"}, "notes_on_the_results": {"notes": ["The bands have a gap of 2.49 eV, against a gap of 2.51 eV without spin–orbit coupling.", "Within 0.3 eV of their top, the valence bands have maxima at a point near k = (0.09, 0.08, 0) (one valley, in one spin–orbit branch), at Γ (one valley, 0.01 eV lower), at a point near k = (0.09, 0.08, 0) (one valley, in one spin–orbit branch, 0.02 eV lower), at Γ (one valley, 0.03 eV lower) and further off at other points. Here k is in the reciprocal axes of the conventional cell. Valleys with a barrier of under 15 meV between them count as one. Where the coupling parts the spins, a valley that is named for a point may lie beside it.", "The highest power factor is sought among the dopings of 10¹⁷ to 10²¹ per cm³ that give the coefficient the carriers' own sign, and leave the Fermi level within 0.5 eV of the gap. At 900 K it is still rising at one of those limits.", "The remaining notes are on the crystal's structure and ground state.", "The crystal lies 8 meV per atom above another structure of this formula, one built by analogy with a form of YCuS₂, in space group Pnma."]}, "run_times": {"this_property": ["r²SCAN+SOC single point with band energies (4 atoms, 144 k-points, bands at 54 k-points): 13 s on 4 vCPUs (AMD EPYC).", "r²SCAN+SOC single point with band energies, 2 runs (4 atoms, 144 k-points): 12 s (bands at 263 k-points) and 13 s (bands at 229 k-points) on 16 vCPUs (AMD EPYC).", "BoltzTraP2, band interpolation and Boltzmann transport (4 atoms, 14 bands, 506 irreducible k-points): 11 s on 4 vCPUs (AMD EPYC).", "BoltzTraP2, band interpolation and search for valleys (4 atoms, 14 bands, 506 irreducible k-points): 5 s on 4 vCPUs (AMD EPYC).", "Together these used 8.6 vCPU-minutes."]}}